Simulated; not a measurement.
{"formula": "Rh(O2)F4", "space_group": "P-1", "property": "infrared spectrum", "method": {"name": "PBEsol+U (U = 3.5 eV on Rh), from the harmonic vibrations at Γ and the Born charges", "program": "dft", "known_error": "In our tests of r²SCAN on 200 measured infrared and Raman lines of 41 crystals, half of the frequencies were within 1.6% and nine in ten within 7%, soft ones worst, but no intensity was compared with a measurement; none of those tests was on a magnet or was in PBEsol+U."}, "notes": ["By symmetry, the optical modes are 9Ag, seen in Raman spectra alone; and 9Au, seen in infrared spectra alone.", "Only a few kinds of bond are examined in naming a mode's motion, so it may also stretch others.", "The lines are at their harmonic, transverse frequencies. Stability away from Γ wasn't calculated. Intensities are areas, averaged over directions and for a mole of the formula as it's written. A relative one has the largest as 100, and is null where symmetry forbids the line. Only the main shares of the kinetic energy are given.", "The remaining notes are on the crystal's structure and ground state.", "Without a U, the gap in r²SCAN+rVV10 of a compound with moments on an open d shell can be several times too narrow.", "r²SCAN+rVV10 can choose the wrong magnetic order, or give one to a crystal that really has none."], "caution": "Some of these results are doubtful; see the notes after them.", "values": {"infrared_active_lines": 9, "strongest_line_cm-1": null}, "structure": {"cell": {"a": 3.055, "b": 4.475, "c": 8.004, "alpha": 62.94, "beta": 87.61, "gamma": 90.79}, "sites": [["Rh", "1a", 0, 0, 0], ["O", "2i", 0.4871, 0.1259, 0.5074], ["F", "2i", 0.0155, 0.8232, 0.8287], ["F", "2i", 0.4852, 0.7133, 0.1372]], "relaxed_in": "r²SCAN+rVV10", "starting_structure": "a calculated one from the Alexandria database"}, "ground_state": {"method": "r²SCAN+rVV10", "program": "dft", "energy_above_hull_meV_per_atom": 47, "magnetic_order": "antiferromagnetic"}, "notes_on_the_results": {"notes": ["In r²SCAN+rVV10 the gap is under 0.3 eV, so the crystal was relaxed again in PBEsol+U, with a U of 3.5 eV on Rh. These results are for that crystal, and the structure that is given is the one from which it began. The new cell is 15.2% larger, and its gap on the k-mesh is 0.12 eV. In PBEsol+U the least direct gap is only 0.12 eV, under our limit of 0.3 eV, below which the response to a field may not be converged. So the spectrum's numbers are only as calculated, and none but the number of lines counts as a value.", "The second strongest line, at 73 cm⁻¹, is 85% as strong as the strongest, so a small error could make them change places.", "The Born charges, as means over directions and each element's atoms, are 3.39 for Rh, −1.08 for O and −0.31 for F. A line's dipole needn't follow from the mean Born charges, since their principal values run from 1.18 to 5.99 for Rh, from −3.71 to 0.33 for O and from −2.14 to 2.09 for F.", "The polar mode at 20 cm⁻¹ is so soft that a small error in the forces would move it far.", "In PBEsol+U the crystal relaxed again to a b axis 12% longer than the given structure's. So the given structure's own values may differ.", "The remaining notes are on the crystal's structure and ground state.", "The crystal's relaxation moved far from the starting structure.", "The ground state leaves out spin–orbit coupling, which is strong on Rh, and can change or remove the moments, and with them the order and any gap."]}, "run_times": {"this_property": ["PBEsol+U single point, 12 runs (14 atoms, spin-polarised): from 9 s (24 k-points, light settings) to 31 s (54 k-points) on 4 vCPUs (Intel Xeon), summing to 3.6 min.", "PBEsol+U single point (14 atoms, 192 k-points, spin-polarised): 45 s on 16 vCPUs (Intel Xeon).", "PBEsol+U search for the lowest filling of the orbitals, 2 runs (14 atoms, spin-polarised, light settings): 24 s (12 k-points) and 94 s (18 k-points) on 4 vCPUs (Intel Xeon).", "PBEsol+U relaxation, 3 runs (14 atoms, spin-polarised): from 14 s (96 k-points, 2 steps) to 52 s (105 k-points, 16 steps) on 16 vCPUs (Intel Xeon), summing to 91 s.", "PBEsol+U single point with band energies, 3 runs (14 atoms, 192 k-points, spin-polarised): from 17 s (bands at 30 k-points) to 43 s (bands at 93 k-points) on 16 vCPUs (Intel Xeon), summing to 91 s.", "PBEsol+U DFPT Γ-point phonons, permittivity and Born charges with their ground state (14 atoms, 192 k-points, 768-point k-mesh for the density and further k-points of its own for the field's response, spin-polarised): 19 min on 32 vCPUs (Intel Xeon).", "PBEsol+U DFPT Γ-point phonons with their ground state (14 atoms, 700 k-points, spin-polarised): 7.7 min on 16 vCPUs (Intel Xeon).", "Together these used 14 vCPU-hours."]}}